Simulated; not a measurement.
{"formula": "LaRuZn", "space_group": "P2_1/c", "property": "plasma frequency and Fermi velocity", "method": {"name": "r²SCAN", "program": "The DFT code and BoltzTraP2 26.3.1", "known_error": "In our tests on 28 metals, its plasma frequencies missed the measured ones by 13% in the median and were mostly too high, most of all in the magnets Fe and FeSn, at 1.7 and 2.6 times the measured."}, "notes": ["BoltzTraP2 interpolated the bands from 605 irreducible k-points. The sums over the Fermi surface are at 300 K, without spin–orbit coupling. The plasma frequency is Drude's, unscreened. All electrons are taken to have one mean free path λ, which isn't calculated. Correlations that make electrons heavier are left out."], "structure": {"cell": {"a": 6.148, "b": 5.804, "c": 7.652, "beta": 111.19}, "sites": [["La", "4e", 0.1938, 0.0885, 0.3677], ["Ru", "4e", 0.19, 0.6185, 0.5602], ["Zn", "4e", 0.4064, 0.5923, 0.3221]], "relaxed_in": "r²SCAN", "starting_structure": "a calculated one from the Alexandria database"}, "values": {"plasma_frequency_eV": 2.14, "rms_fermi_velocity_1e5_m_per_s": 2.75, "resistivity_times_mean_free_path_1e-16_ohm_m2": 31.7, "lowest_plasma_frequency_eV": 1.87, "highest_plasma_frequency_eV": 2.52, "resistivity_times_mean_free_path_along_best_axis_1e-16_ohm_m2": 24.1, "resistivity_times_mean_free_path_along_worst_axis_1e-16_ohm_m2": 39.6}, "ground_state": {"method": "r²SCAN", "program": "dft", "energy_above_hull_meV_per_atom": 65, "magnetic_order": "none"}, "notes_on_the_results": {"notes": ["The plasma frequency is 2.52 eV at 5° from [10−1], 1.97 at 18° from [101] and 1.87 along b, with a root mean square of 2.14. On their own k-mesh, these sums have 0.49 states per eV and atom at the Fermi level.", "The resistivity times λ is 24.1 × 10⁻¹⁶ Ω m² at 4° from [10−1], 35.7 at 18° from [101] and 39.6 along b, with a harmonic mean of 31.7."]}, "run_times": {"this_property": ["r²SCAN single point with band energies, 5 runs (12 atoms, 180 k-points): from 16 s (bands at 88 k-points) to 32 s (bands at 248 k-points) on 16 vCPUs (AMD EPYC), summing to 2.2 min.", "BoltzTraP2, band interpolation and Boltzmann transport, 3 runs (12 atoms, 6 bands): from 3 s (88 irreducible k-points) to 4 s (605 irreducible k-points) on 4 vCPUs (AMD EPYC), summing to 10 s.", "Together these used 36 vCPU-minutes."]}}